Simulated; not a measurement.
{"formula": "Y3AlN2", "space_group": "P6_3/mmc", "property": "optical response and colour of a metal", "method": {"name": "r²SCAN", "program": "dft", "known_error": "In our tests on 21 metals, its reflectance near 633 nm missed the measured one by 4 percentage points in the median, but by 19 to 28 in copper, TiN and AuAl₂, and in an earlier test by 38 in VN."}, "notes": ["The spectrum is that of independent particles, without local fields or spin–orbit coupling. The free electrons' damping isn't calculated, but taken as 0.1 eV. The transitions between bands are smeared by 0.1 eV, and their lifetimes, which would smooth peaks and dips, are left out.", "A reflectance is a flat surface's at normal incidence, and the colour is that of its mirror reflection in daylight. They and ε are means over polarisations. The film is free-standing and has that mean ε, and the sunlight is AM1.5G. The sphere is far smaller than the wavelength, and a value for a range is a mean over photon energy.", "The lowest plasmon is taken as the first energy at which ε₁ rises through zero with an ε₂ under 2, or under 5 if that zero is sharp. The strongest peak of energy loss can lie far higher. Over 8 eV ε₁ often grazes zero, so the plasmon can be many eV wide, and another zero could have counted. Its energy hasn't been tested against measurement."], "values": {"unscreened_plasma_energy_of_free_electrons_eV": 3.67, "least_unscreened_plasma_energy_over_polarisations_eV": 1.3, "polarisation_of_plasmon_and_onset": "across c", "lowest_plasmon_eV": 13.0, "interband_onset_eV": null, "reflectance_percent": {"450 nm": 30, "550 nm": 37, "633 nm": 51, "650 nm": 52}, "permittivity_at_633_nm": {"ε1": -3.1, "ε2": 10}, "interband_ε2": {"0.5 eV": 14, "0.75 eV": 12, "1 eV": 19, "1.25 eV": 13, "1.5 eV": 14, "2 eV": 9.3, "3 eV": 6.2, "5 eV": 5.7}, "plasmonic_quality_−ε1/ε2_at_633_nm": 0.3, "colour_CIELAB": {"L*": 69, "a*": 7, "b*": 11, "C*": 13}, "sunlight_absorbed_by_an_opaque_piece_percent": 52, "daylight_through_a_10_nm_film_percent": 50, "width_of_hyperbolic_range_eV": 0.39, "absorption_of_a_small_sphere_in_water_um2_per_um3": {"400 to 700 nm": 27, "700 to 1350 nm": 8.4}, "mean_interband_ε2_from_800_to_2500_nm": 14}, "structure": {"cell": {"a": 3.482, "c": 21.04}, "sites": [["Y", "2a", 0, 0, 0], ["Y", "4f", "1/3", "2/3", 0.1304], ["Al", "2b", 0, 0, 0.25], ["N", "4f", "1/3", "2/3", 0.5689]], "relaxed_in": "r²SCAN", "starting_structure": "a calculated one from the Open Quantum Materials Database"}, "ground_state": {"method": "r²SCAN", "program": "dft", "energy_above_hull_meV_per_atom": 121, "magnetic_order": "none"}, "notes_on_the_results": {"notes": ["The free electrons' plasma energy is 3.67 eV (4.4 across c and 1.3 along c). The plasmon is given for light polarised across c, where the crystal conducts best. That polarisation's ε₁ first rises through zero at 2.47 eV, but with an ε₂ of 5.4 that is too damped to count as a plasmon. The lowest zero that is sharp, or has little loss, is the plasmon at 13.00 eV. By axis, the lowest plasmons are: none under 8 eV (a zero at 2.47 eV is too damped) across c and 5.83 eV (a zero at 0.24 eV is too damped) along c.", "Up to 8 eV, the mean ε₂ of the transitions between bands has local peaks of 21 at 1.0 eV, 6.5 at 4.9 eV and 6.7 at 6.5 eV. For light polarised across c, the ε₂ of the transitions between bands is already over 1 at 0.3 eV, the lowest energy that is looked at, so no onset is given. A clear window, in which it stays under 1 just above the plasmon, is looked for only where the plasmon lies under 5 eV.", "At 633 nm, depending on the polarisation, it reflects 52% across c and 49% along c, a contrast of 4 points by the unrounded values.", "The absorption of a small sphere of it in water has no strong, clear peak between 0.5 and 5 eV. The sphere's plasmon needs ε₁ near −3.5 and a small ε₂.", "From 0.35 eV to 0.74 eV the crystal is hyperbolic: ε₁ is negative for one polarisation and positive for another, and in both larger in size than ε₂. The loss matters least at 0.62 eV, where ε is −35 + 21i across c and 17 + 11i along c. Its lower end is set by the positive ε₁, and just beyond it ε is 10 + 11i along c. Its upper end is set by the negative ε₁, and just beyond it ε is −16 + 17i across c."]}, "run_times": {"this_property": ["r²SCAN single point with independent-particle optics (12 atoms, 294 k-points, 95 empty bands): 23 min on 4 vCPUs (AMD EPYC)."]}}